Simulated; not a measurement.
{"material": "Ti(0001) on NbO(110) (niobium monoxide structure)", "family": "metal films on ceramics with which they would react", "design": {"metal": "Ti(0001)", "substrate": "NbO(110)"}, "interface": "Ti(0001) on NbO(110) (niobium monoxide structure)", "metal_structure": "hcp", "model": "A clean film on a clean face, at 0 K. It is strained to a common cell with at least six of its atoms to a layer, and never to a smaller one or a multiple of that, even where the two lattices match, so it usually meets the face at many different sites. The work of adhesion is the work to part them, or twice the metal's surface energy if that is less. The contact angle follows from it by the Young–Dupré equation.", "method": "r²SCAN+rVV10 with PAW at 450 eV, in the DFT code. The learned potential PET-MAD searched for the face's reconstruction and the film's placing, and DFT relaxed the lowest that it found, with the ceramic's lower half held and the film's outer layers rigid. There is no dipole correction. Each material's crystal and surface energy, and an insulator's band edges, were calculated once beforehand, and aren't among this design's timed runs.", "check_against_measurements": {"summary": "This method failed its check. On 45 pairs that would react, changes in the work of adhesion were 1.3 J/m² from those of liquid drops, mostly read at second hand, where 0.45 was allowed and predicting none gives 0.94. Under half of the large changes had the right sign. The drops' works were divided by 0.78, for temperature. A real drop lies on the products of its reaction, while this film lies on the unreacted crystal. The angle was not scored, and the height and any barrier are unchecked.", "properties": {}}, "caution": "Some of these results are doubtful; see the notes after them.", "work_of_adhesion_J_per_m2": 4.25, "work_to_part_J_per_m2": 4.25, "work_to_part_before_sides_relax_J_per_m2": 5.37, "work_to_part_by_PET_MAD_J_per_m2": 4.07, "given_back_as_sides_relax_J_per_m2": {"film": 0.45, "ceramic": 0.67}, "contact_angle_degrees": 40, "metal_surface_energy_J_per_m2": 2.4, "ceramic_surface_energy_mean_of_both_faces_J_per_m2": 2.82, "first_layer_above_highest_ceramic_atom_angstrom": 1.5, "first_layer_to_nearest_ceramic_atom": {"Ti–Nb": {"least_angstrom": 2.42, "mean_angstrom": 2.8, "film_atoms": 10, "film_atoms_near_the_least": 6, "near_means_within_angstrom": 0.35}, "Ti–O": {"least_angstrom": 2.02, "mean_angstrom": 2.47, "film_atoms": 10, "film_atoms_near_the_least": 8, "near_means_within_angstrom": 0.35}}, "in_the_top_angstrom_of_a_cell_of_the_bare_face": "1 Nb and 1 O", "area_angstrom2": 75.1, "film_principal_strains": [0.0673, -0.0518], "angle_as_laid_between_film_shortest_in_plane_bond_and_face_shortest_repeat_degrees": 25.2, "k_mesh": [4, 2, 1], "crystals": ["NbO is indexed in Pm-3m, with a = 4.208 Å, as DFT relaxed it. It started from the Crystallography Open Database's entry 1010410, which PET-MAD relaxed first."], "structure_relaxed_by_PET_MAD": {"cell_angstrom": [[-5.952, 0.0, 0.0], [0.0, -12.625, 0.0], [0.0, 0.0, 27.097]], "elements": ["Nb", "Nb", "Nb", "Nb", "Nb", "Nb", "O", "O", "O", "O", "O", "O", "Nb", "Nb", "Nb", "O", "O", "O", "Nb", "Nb", "Nb", "Nb", "Nb", "Nb", "O", "O", "O", "O", "O", "O", "Nb", "Nb", "Nb", "O", "O", "O", "Nb", "Nb", "Nb", "Nb", "Nb", "Nb", "O", "O", "O", "O", "O", "O", "Nb", "Nb", "Nb", "O", "O", "O", "Ti", "Ti", "Ti", "Ti", "Ti", "Ti", "Ti", "Ti", "Ti", "Ti", "Ti", "Ti", "Ti", "Ti", "Ti", "Ti", "Ti", "Ti", "Ti", "Ti", "Ti", "Ti", "Ti", "Ti", "Ti", "Ti", "Ti", "Ti", "Ti", "Ti", "Ti", "Ti", "Ti", "Ti", "Ti", "Ti", "Ti", "Ti", "Ti", "Ti"], "positions_angstrom": [[-4.476, -6.314, 5.609], [-4.476, -2.105, 5.609], [-4.476, -10.522, 5.609], [-1.476, -6.312, 5.612], [-1.476, -2.103, 5.612], [-1.476, -10.52, 5.612], [-1.502, -8.418, 5.503], [-1.502, -4.209, 5.503], [-1.502, -0.0, 5.503], [-4.45, -8.418, 5.5], [-4.45, -4.209, 5.5], [-4.45, -0.001, 5.5], [-2.976, -8.418, 6.93], [-2.976, -4.21, 6.93], [-2.976, -0.001, 6.93], [-5.951, -6.314, 7.029], [-5.951, -2.105, 7.029], [-5.951, -10.522, 7.029], [-1.488, -6.313, 8.488], [-1.488, -2.104, 8.488], [-1.488, -10.521, 8.488], [-4.464, -6.313, 8.488], [-4.464, -2.104, 8.488], [-4.464, -10.521, 8.488], [-4.464, -8.417, 8.488], [-4.464, -4.208, 8.488], [-4.464, 0.0, 8.488], [-1.488, -8.417, 8.488], [-1.488, -4.208, 8.488], [-1.488, 0.0, 8.488], [-0.003, -8.416, 10.0], [0.0, -4.264, 9.977], [0.001, 0.032, 9.988], [-2.986, -6.321, 10.0], [-2.966, -2.087, 10.015], [-2.977, -10.514, 10.022], [-4.531, -6.298, 11.467], [-4.456, -2.118, 11.541], [-4.494, -10.526, 11.523], [-1.444, -6.291, 11.461], [-1.471, -2.115, 11.565], [-1.47, -10.526, 11.535], [-1.462, -8.404, 11.458], [-1.498, -4.2, 11.375], [-1.43, -12.631, 11.493], [-4.52, -8.406, 11.49], [-4.462, -4.211, 11.389], [-4.502, -12.633, 11.486], [-2.975, -8.369, 12.928], [-2.966, -4.09, 12.903], [-2.97, -0.087, 12.927], [-0.033, -6.295, 13.106], [0.037, -2.046, 13.152], [0.006, -10.764, 13.132], [-11.817, -12.805, 14.281], [-8.752, -12.847, 15.257], [-7.266, -15.267, 14.588], [-10.334, -15.181, 14.5], [-7.473, -18.306, 14.421], [-5.984, -20.561, 14.533], [-10.516, -18.252, 14.418], [-9.029, -20.599, 15.294], [-7.442, -23.014, 14.5], [-10.329, -23.046, 14.467], [-7.005, -11.981, 16.963], [-10.255, -11.934, 17.041], [-8.46, -14.585, 17.126], [-11.456, -14.367, 16.825], [-9.044, -17.114, 16.496], [-7.429, -19.505, 17.008], [-6.083, -16.974, 16.627], [-10.65, -19.416, 16.977], [-8.758, -22.328, 17.07], [-5.816, -22.045, 16.83], [-11.672, -12.832, 19.284], [-8.696, -12.832, 19.284], [-6.911, -15.357, 19.284], [-9.887, -15.357, 19.284], [-8.101, -17.882, 19.284], [-6.316, -20.407, 19.284], [-11.077, -17.882, 19.284], [-9.292, -20.407, 19.284], [-7.506, -22.932, 19.284], [-10.482, -22.932, 19.284], [-7.308, -11.99, 21.597], [-10.284, -11.99, 21.597], [-8.498, -14.515, 21.597], [-11.474, -14.515, 21.597], [-9.688, -17.04, 21.597], [-7.903, -19.565, 21.597], [-6.713, -17.04, 21.597], [-10.879, -19.565, 21.597], [-9.093, -22.09, 21.597], [-6.118, -22.09, 21.597]]}, "structure_relaxed_by_DFT": {"cell_angstrom": [[-5.952, 0.0, 0.0], [0.0, -12.625, 0.0], [0.0, 0.0, 27.097]], "elements": ["Nb", "Nb", "Nb", "Nb", "Nb", "Nb", "O", "O", "O", "O", "O", "O", "Nb", "Nb", "Nb", "O", "O", "O", "Nb", "Nb", "Nb", "Nb", "Nb", "Nb", "O", "O", "O", "O", "O", "O", "Nb", "Nb", "Nb", "O", "O", "O", "Nb", "Nb", "Nb", "Nb", "Nb", "Nb", "O", "O", "O", "O", "O", "O", "Nb", "Nb", "Nb", "O", "O", "O", "Ti", "Ti", "Ti", "Ti", "Ti", "Ti", "Ti", "Ti", "Ti", "Ti", "Ti", "Ti", "Ti", "Ti", "Ti", "Ti", "Ti", "Ti", "Ti", "Ti", "Ti", "Ti", "Ti", "Ti", "Ti", "Ti", "Ti", "Ti", "Ti", "Ti", "Ti", "Ti", "Ti", "Ti", "Ti", "Ti", "Ti", "Ti", "Ti", "Ti"], "positions_angstrom": [[-4.476, -6.314, 5.609], [-4.476, -2.105, 5.609], [-4.476, -10.522, 5.609], [-1.476, -6.312, 5.612], [-1.476, -2.103, 5.612], [-1.476, -10.52, 5.612], [-1.502, -8.418, 5.503], [-1.502, -4.209, 5.503], [-1.502, -0.0, 5.503], [-4.45, -8.418, 5.5], [-4.45, -4.209, 5.5], [-4.45, -0.001, 5.5], [-2.976, -8.418, 6.93], [-2.976, -4.21, 6.93], [-2.976, -0.001, 6.93], [-5.951, -6.314, 7.029], [-5.951, -2.105, 7.029], [-5.951, -10.522, 7.029], [-1.488, -6.313, 8.488], [-1.488, -2.104, 8.488], [-1.488, -10.521, 8.488], [-4.464, -6.313, 8.488], [-4.464, -2.104, 8.488], [-4.464, -10.521, 8.488], [-4.464, -8.417, 8.488], [-4.464, -4.208, 8.488], [-4.464, 0.0, 8.488], [-1.488, -8.417, 8.488], [-1.488, -4.208, 8.488], [-1.488, 0.0, 8.488], [-0.004, -8.409, 9.972], [0.002, -4.204, 9.973], [0.003, -0.015, 9.972], [-2.988, -6.322, 9.992], [-2.962, -2.086, 10.002], [-2.975, -10.531, 10.009], [-4.495, -6.278, 11.511], [-4.476, -2.133, 11.498], [-4.465, -10.529, 11.534], [-1.486, -6.279, 11.477], [-1.435, -2.134, 11.522], [-1.488, -10.524, 11.535], [-1.447, -8.404, 11.434], [-1.503, -4.207, 11.366], [-1.43, -12.636, 11.454], [-4.519, -8.411, 11.438], [-4.44, -4.211, 11.364], [-4.497, -12.642, 11.448], [-2.98, -8.4, 12.83], [-2.976, -4.122, 12.985], [-2.964, -0.026, 12.851], [-0.059, -6.292, 13.094], [0.052, -2.027, 13.121], [0.004, -10.625, 13.112], [-11.853, -12.887, 14.467], [-8.774, -12.902, 15.25], [-7.225, -15.279, 14.542], [-10.353, -15.204, 14.49], [-7.556, -18.376, 14.388], [-5.972, -20.624, 14.522], [-10.6, -18.208, 14.403], [-9.111, -20.632, 15.238], [-7.46, -23.05, 14.5], [-10.352, -23.071, 14.446], [-7.016, -11.983, 16.987], [-10.285, -11.964, 17.013], [-8.399, -14.667, 17.068], [-11.466, -14.407, 16.838], [-9.108, -17.178, 16.527], [-7.454, -19.555, 16.946], [-6.134, -17.011, 16.654], [-10.685, -19.458, 16.974], [-8.737, -22.349, 17.026], [-5.788, -22.058, 16.81], [-11.714, -12.858, 19.25], [-8.738, -12.858, 19.25], [-6.952, -15.383, 19.25], [-9.928, -15.383, 19.25], [-8.143, -17.908, 19.25], [-6.357, -20.433, 19.25], [-11.118, -17.908, 19.25], [-9.333, -20.433, 19.25], [-7.547, -22.958, 19.25], [-10.523, -22.958, 19.25], [-7.349, -12.016, 21.563], [-10.325, -12.016, 21.563], [-8.539, -14.541, 21.563], [-11.515, -14.541, 21.563], [-9.73, -17.066, 21.563], [-7.944, -19.591, 21.563], [-6.754, -17.066, 21.563], [-10.92, -19.591, 21.563], [-9.134, -22.116, 21.563], [-6.159, -22.116, 21.563]]}, "notes_on_the_results": {"known_limit": "There is no Hubbard U, and no spin unless the metal is a magnet, so the oxide's metal ions at the cut face may be poorly described. ", "warnings": ["The ceramic's top, from which the height is taken, is at its highest O, and 0.33 Å above the bare face's. Of the atoms in its outer 1 Å, 3 of 3 O have risen by 0.32 to 0.35 Å and 1 of 3 Nb has risen by 0.20 Å. The rest have kept their heights within 0.1 Å.", "By PET-MAD's energies of known phases, these two would react, by 0.40 eV an atom. This is their contact before any new phase has grown."]}, "run_times": ["search of a film's placings with PET-MAD (94 atoms): 142 s on 16 vCPUs (AMD EPYC).", "r²SCAN+rVV10 relaxation of a slab, 5 runs (40 to 94 atoms): 41 to 511 s each on 16 vCPUs (AMD EPYC)."]}